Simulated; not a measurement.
{"material": "Si₀.₅₆₂₅Ge₀.₄₃₇₅/Si₀.₈₁₂₅Ge₀.₁₈₇₅ on Si₀.₂₅Ge₀.₇₅(110)", "family": "junctions of silicon, germanium and tin", "design": {"substrate": "Si0.25Ge0.75", "face": "110", "first": "Si0.5625Ge0.4375", "second": "Si0.8125Ge0.1875"}, "junction": "Si₀.₅₆₂₅Ge₀.₄₃₇₅/Si₀.₈₁₂₅Ge₀.₁₈₇₅ on Si₀.₂₅Ge₀.₇₅(110)", "substrate": "Si0.25Ge0.75", "face": "110", "method": "VASP. Each layer is strained to the substrate's lattice and relaxed in r²SCAN+rVV10. Its band edges are HSE06's, plus the shift that spin–orbit coupling gives the valence edge in r²SCAN. A superlattice of the two, relaxed in r²SCAN, lines them up. An alloy's conduction edge is the centre of its lowest unfolded valley. Its valence edge comes from the centre of its cell's three top levels, split again by the standard three-band formula, with its parents' calculated splitting under this strain and the cell's own strength of spin–orbit coupling.", "check_against_measurements": {"summary": "Against 19 measured junctions on (001), the barrier for holes missed by 0.10 eV on average, which passed narrowly. Most were measured by only one laboratory each, 17 have pure silicon as one side, and only three differ in tin, by up to 10%. The four barriers for electrons all join silicon to alloys with at most 35% germanium, so those in germanium-rich or tin alloys are unchecked, as are junctions of germanium with its tin alloys, the (110) face and the gaps.", "properties": {"barrier for holes": {"bar": "met", "least_change_taken_as_resolved": "0.2 eV"}, "barrier for electrons": {"bar": "missed, with only four measured junctions against the six needed, though those were 0.05 eV off on average", "least_change_taken_as_resolved": "0.2 eV"}}}, "limits": "The atoms are at rest and the interfaces abrupt. Each layer is taken as coherent and uniform, whether or not it could be grown so. This method's gaps are mostly too small, by up to about 0.3 eV in cubic III–V compounds, 0.5 in cubic II–VI ones and 0.9 in ZnO, so it can close a narrow gap that is really open. Against the centre of the top levels in cells of 256 atoms, in r²SCAN without spin–orbit coupling, an alloy's valence edge was mostly within 0.04 eV, but up to 0.12 too low in alloys of very unlike anions, whose highest, partly localised level lay up to 0.18 above it. The small cell also mixes the valleys, so the conduction edge can lie 0.3 eV above the cell's lowest level, and is then uncertain by about 0.1.", "definition": "A barrier is the step in energy that a carrier meets in passing from the first layer into the second, as the mean of the superlattice's two interfaces. For electrons it is the second layer's conduction edge less the first's, and for holes the first layer's valence edge less the second's.", "barriers_eV": {"HSE06": {"electrons": -0.161, "holes": 0.11}, "HSE06 with spin–orbit coupling": {"electrons": -0.161, "holes": 0.128}}, "alignment_as_calculated": "of type II, with electrons in the second layer and holes in the first, whose edges lie 0.78 eV apart, though its smaller barrier is near enough to zero for the method's error to change the type", "first_layer": {"material": "Si0.5625Ge0.4375", "cell": "one special quasirandom structure of 32 atoms", "unstrained_a_by_Vegards_law_A": 5.527, "mean_strain_in_plane_percent": 1.25, "strain_along_growth_axis_percent": -0.76, "mean_tensile_stress_in_plane_GPa": 2.7, "mean_bond_lengths_A": {"Ge–Ge": 2.452, "Si–Ge": 2.413, "Si–Si": 2.372}, "band_gap_eV": {"HSE06": 0.969, "HSE06 with spin–orbit coupling": 0.945}, "HSE06_valleys_above_conduction_edge_eV": {"Δ": [0.0, 0.0, 0.04], "X": [0.13, 0.13, 0.09], "L": [0.31, 0.3, 0.53, 0.51], "Γ": [1.36]}, "splitting_of_top_two_valence_bands_from_its_parents_under_this_strain_eV": 0.123, "small_cells_own_highest_level_above_the_valence_edge_eV": 0.033, "structure_before_relaxing": {"cell_A": [[7.914, 0.0, 0.0], [0.0, 11.192, 0.0], [0.0, 0.0, 7.758]], "symbols": ["Si", "Si", "Ge", "Si", "Si", "Si", "Si", "Si", "Si", "Si", "Ge", "Si", "Si", "Ge", "Si", "Ge", "Ge", "Si", "Si", "Si", "Ge", "Ge", "Si", "Ge", "Ge", "Ge", "Si", "Ge", "Ge", "Ge", "Si", "Ge"], "positions_A": [[0.0, 0.0, 0.97], [0.0, 1.399, 2.909], [1.978, 2.798, 2.909], [1.978, 4.197, 0.97], [0.0, 0.0, 4.849], [0.0, 1.399, 6.789], [1.978, 2.798, 6.789], [1.978, 4.197, 4.849], [0.0, 5.596, 0.97], [0.0, 6.995, 2.909], [1.978, 8.394, 2.909], [1.978, 9.793, 0.97], [0.0, 5.596, 4.849], [0.0, 6.995, 6.789], [1.978, 8.394, 6.789], [1.978, 9.793, 4.849], [3.957, 0.0, 0.97], [3.957, 1.399, 2.909], [5.935, 2.798, 2.909], [5.935, 4.197, 0.97], [3.957, 0.0, 4.849], [3.957, 1.399, 6.789], [5.935, 2.798, 6.789], [5.935, 4.197, 4.849], [3.957, 5.596, 0.97], [3.957, 6.995, 2.909], [5.935, 8.394, 2.909], [5.935, 9.793, 0.97], [3.957, 5.596, 4.849], [3.957, 6.995, 6.789], [5.935, 8.394, 6.789], [5.935, 9.793, 4.849]]}, "structure_after_relaxing": {"cell_A": [[7.914, 0.0, 0.0], [0.0, 11.192, 0.0], [0.0, 0.0, 7.757]], "symbols": ["Si", "Si", "Ge", "Si", "Si", "Si", "Si", "Si", "Si", "Si", "Ge", "Si", "Si", "Ge", "Si", "Ge", "Ge", "Si", "Si", "Si", "Ge", "Ge", "Si", "Ge", "Ge", "Ge", "Si", "Ge", "Ge", "Ge", "Si", "Ge"], "positions_A": [[0.021, 0.018, 0.963], [-0.018, 1.384, 2.901], [1.963, 2.79, 2.909], [1.942, 4.198, 0.954], [-0.007, 0.045, 4.854], [0.002, 1.412, 6.794], [1.932, 2.821, 6.788], [1.939, 4.2, 4.865], [-0.006, 5.562, 0.991], [-0.017, 6.957, 2.902], [1.934, 8.386, 2.879], [1.94, 9.817, 0.953], [0.02, 5.589, 4.828], [0.003, 6.986, 6.796], [1.961, 8.417, 6.816], [1.942, 9.82, 4.866], [3.933, -0.008, 0.992], [3.975, 1.435, 2.9], [5.95, 2.763, 2.879], [5.974, 4.17, 0.972], [3.967, 0.021, 4.826], [3.953, 1.468, 6.796], [5.979, 2.791, 6.816], [5.972, 4.171, 4.845], [3.965, 5.534, 0.96], [3.978, 7.01, 2.9], [5.981, 8.36, 2.908], [5.974, 9.788, 0.972], [3.932, 5.564, 4.858], [3.953, 7.043, 6.797], [5.951, 8.387, 6.788], [5.977, 9.788, 4.845]]}}, "second_layer": {"material": "Si0.8125Ge0.1875", "cell": "one special quasirandom structure of 32 atoms", "unstrained_a_by_Vegards_law_A": 5.473, "mean_strain_in_plane_percent": 2.25, "strain_along_growth_axis_percent": -1.11, "mean_tensile_stress_in_plane_GPa": 4.8, "mean_bond_lengths_A": {"Ge–Ge": 2.461, "Si–Ge": 2.418, "Si–Si": 2.384}, "band_gap_eV": {"HSE06": 0.919, "HSE06 with spin–orbit coupling": 0.913}, "HSE06_valleys_above_conduction_edge_eV": {"Δ": [0.0, 0.0, 0.05], "X": [0.11, 0.11, 0.04], "L": [0.51, 0.5, 0.83, 0.85], "Γ": [1.75]}, "splitting_of_top_two_valence_bands_from_its_parents_under_this_strain_eV": 0.254, "small_cells_own_highest_level_above_the_valence_edge_eV": 0.006, "structure_before_relaxing": {"cell_A": [[7.914, 0.0, 0.0], [0.0, 11.192, 0.0], [0.0, 0.0, 7.637]], "symbols": ["Si", "Si", "Si", "Si", "Si", "Ge", "Ge", "Si", "Si", "Si", "Ge", "Si", "Si", "Si", "Si", "Ge", "Si", "Ge", "Si", "Si", "Si", "Si", "Si", "Si", "Si", "Si", "Si", "Si", "Si", "Si", "Si", "Ge"], "positions_A": [[0.0, 0.0, 0.955], [0.0, 1.399, 2.864], [1.978, 2.798, 2.864], [1.978, 4.197, 0.955], [0.0, 0.0, 4.773], [0.0, 1.399, 6.683], [1.978, 2.798, 6.683], [1.978, 4.197, 4.773], [0.0, 5.596, 0.955], [0.0, 6.995, 2.864], [1.978, 8.394, 2.864], [1.978, 9.793, 0.955], [0.0, 5.596, 4.773], [0.0, 6.995, 6.683], [1.978, 8.394, 6.683], [1.978, 9.793, 4.773], [3.957, 0.0, 0.955], [3.957, 1.399, 2.864], [5.935, 2.798, 2.864], [5.935, 4.197, 0.955], [3.957, 0.0, 4.773], [3.957, 1.399, 6.683], [5.935, 2.798, 6.683], [5.935, 4.197, 4.773], [3.957, 5.596, 0.955], [3.957, 6.995, 2.864], [5.935, 8.394, 2.864], [5.935, 9.793, 0.955], [3.957, 5.596, 4.773], [3.957, 6.995, 6.683], [5.935, 8.394, 6.683], [5.935, 9.793, 4.773]]}, "structure_after_relaxing": {"cell_A": [[7.914, 0.0, 0.0], [0.0, 11.192, 0.0], [0.0, 0.0, 7.654]], "symbols": ["Si", "Si", "Si", "Si", "Si", "Ge", "Ge", "Si", "Si", "Si", "Ge", "Si", "Si", "Si", "Si", "Ge", "Si", "Ge", "Si", "Si", "Si", "Si", "Si", "Si", "Si", "Si", "Si", "Si", "Si", "Si", "Si", "Ge"], "positions_A": [[-0.006, -0.033, 0.98], [-0.001, 1.421, 2.862], [1.953, 2.816, 2.866], [1.978, 4.238, 0.981], [-0.007, 0.012, 4.76], [-0.03, 1.405, 6.705], [2.005, 2.811, 6.701], [1.978, 4.238, 4.76], [-0.007, 5.581, 0.952], [-0.029, 6.978, 2.864], [1.983, 8.355, 2.846], [1.979, 9.81, 0.933], [-0.007, 5.591, 4.789], [-0.0, 6.997, 6.705], [1.975, 8.361, 6.722], [1.979, 9.819, 4.809], [3.964, -0.033, 0.934], [3.957, 1.424, 2.862], [5.96, 2.813, 2.866], [5.935, 4.212, 0.953], [3.966, 0.012, 4.805], [3.987, 1.402, 6.705], [5.911, 2.811, 6.702], [5.935, 4.211, 4.787], [3.963, 5.58, 0.961], [3.986, 6.98, 2.864], [5.932, 8.356, 2.846], [5.936, 9.784, 0.96], [3.963, 5.59, 4.78], [3.957, 6.996, 6.705], [5.939, 8.359, 6.721], [5.936, 9.79, 4.779]]}}, "superlattice_before_relaxing": {"cell_A": [[7.914, 0.0, 0.0], [0.0, 11.192, 0.0], [0.0, 0.0, 30.822]], "symbols": ["Si", "Si", "Ge", "Si", "Si", "Si", "Si", "Si", "Si", "Si", "Ge", "Si", "Si", "Ge", "Si", "Ge", "Ge", "Si", "Si", "Si", "Ge", "Ge", "Si", "Ge", "Ge", "Ge", "Si", "Ge", "Ge", "Ge", "Si", "Ge", "Si", "Si", "Ge", "Si", "Si", "Si", "Si", "Si", "Si", "Si", "Ge", "Si", "Si", "Ge", "Si", "Ge", "Ge", "Si", "Si", "Si", "Ge", "Ge", "Si", "Ge", "Ge", "Ge", "Si", "Ge", "Ge", "Ge", "Si", "Ge", "Si", "Si", "Si", "Si", "Si", "Ge", "Ge", "Si", "Si", "Si", "Ge", "Si", "Si", "Si", "Si", "Ge", "Si", "Ge", "Si", "Si", "Si", "Si", "Si", "Si", "Si", "Si", "Si", "Si", "Si", "Si", "Si", "Ge", "Si", "Si", "Si", "Si", "Si", "Ge", "Ge", "Si", "Si", "Si", "Ge", "Si", "Si", "Si", "Si", "Ge", "Si", "Ge", "Si", "Si", "Si", "Si", "Si", "Si", "Si", "Si", "Si", "Si", "Si", "Si", "Si", "Ge"], "positions_A": [[0.021, 0.018, 0.963], [7.896, 1.384, 2.901], [1.963, 2.79, 2.909], [1.942, 4.198, 0.954], [7.907, 0.045, 4.854], [0.002, 1.412, 6.794], [1.932, 2.821, 6.788], [1.939, 4.2, 4.865], [7.908, 5.562, 0.991], [7.897, 6.957, 2.902], [1.934, 8.386, 2.879], [1.94, 9.817, 0.953], [0.02, 5.589, 4.828], [0.003, 6.986, 6.796], [1.961, 8.417, 6.816], [1.942, 9.82, 4.866], [3.933, 11.184, 0.992], [3.975, 1.435, 2.9], [5.95, 2.763, 2.879], [5.974, 4.17, 0.972], [3.967, 0.021, 4.826], [3.953, 1.468, 6.796], [5.979, 2.791, 6.816], [5.972, 4.171, 4.845], [3.965, 5.534, 0.96], [3.978, 7.01, 2.9], [5.981, 8.36, 2.908], [5.974, 9.788, 0.972], [3.932, 5.564, 4.858], [3.953, 7.043, 6.797], [5.951, 8.387, 6.788], [5.977, 9.788, 4.845], [0.021, 0.018, 8.72], [7.896, 1.384, 10.658], [1.963, 2.79, 10.666], [1.942, 4.198, 8.711], [7.907, 0.045, 12.611], [0.002, 1.412, 14.551], [1.932, 2.821, 14.545], [1.939, 4.2, 12.622], [7.908, 5.562, 8.748], [7.897, 6.957, 10.659], [1.934, 8.386, 10.636], [1.94, 9.817, 8.71], [0.02, 5.589, 12.585], [0.003, 6.986, 14.553], [1.961, 8.417, 14.573], [1.942, 9.82, 12.623], [3.933, 11.184, 8.749], [3.975, 1.435, 10.657], [5.95, 2.763, 10.636], [5.974, 4.17, 8.729], [3.967, 0.021, 12.583], [3.953, 1.468, 14.553], [5.979, 2.791, 14.573], [5.972, 4.171, 12.602], [3.965, 5.534, 8.717], [3.978, 7.01, 10.657], [5.981, 8.36, 10.665], [5.974, 9.788, 8.729], [3.932, 5.564, 12.615], [3.953, 7.043, 14.554], [5.951, 8.387, 14.545], [5.977, 9.788, 12.602], [7.908, 11.159, 16.494], [7.913, 1.421, 18.376], [1.953, 2.816, 18.38], [1.978, 4.238, 16.495], [7.907, 0.012, 20.274], [7.884, 1.405, 22.219], [2.005, 2.811, 22.215], [1.978, 4.238, 20.274], [7.907, 5.581, 16.466], [7.885, 6.978, 18.378], [1.983, 8.355, 18.36], [1.979, 9.81, 16.447], [7.906, 5.591, 20.303], [7.913, 6.997, 22.219], [1.975, 8.361, 22.236], [1.979, 9.819, 20.323], [3.964, 11.159, 16.448], [3.957, 1.424, 18.376], [5.96, 2.813, 18.38], [5.935, 4.212, 16.467], [3.966, 0.012, 20.319], [3.987, 1.402, 22.219], [5.911, 2.811, 22.216], [5.935, 4.211, 20.301], [3.963, 5.58, 16.475], [3.986, 6.98, 18.378], [5.932, 8.356, 18.36], [5.936, 9.784, 16.474], [3.963, 5.59, 20.294], [3.957, 6.996, 22.219], [5.939, 8.359, 22.235], [5.936, 9.79, 20.293], [7.908, 11.159, 24.148], [7.913, 1.421, 26.03], [1.953, 2.816, 26.034], [1.978, 4.238, 24.149], [7.907, 0.012, 27.928], [7.884, 1.405, 29.873], [2.005, 2.811, 29.869], [1.978, 4.238, 27.928], [7.907, 5.581, 24.12], [7.885, 6.978, 26.032], [1.983, 8.355, 26.014], [1.979, 9.81, 24.101], [7.906, 5.591, 27.957], [7.913, 6.997, 29.873], [1.975, 8.361, 29.89], [1.979, 9.819, 27.977], [3.964, 11.159, 24.102], [3.957, 1.424, 26.03], [5.96, 2.813, 26.034], [5.935, 4.212, 24.121], [3.966, 0.012, 27.973], [3.987, 1.402, 29.873], [5.911, 2.811, 29.87], [5.935, 4.211, 27.956], [3.963, 5.58, 24.129], [3.986, 6.98, 26.032], [5.932, 8.356, 26.014], [5.936, 9.784, 24.128], [3.963, 5.59, 27.948], [3.957, 6.996, 29.873], [5.939, 8.359, 29.889], [5.936, 9.79, 27.947]]}, "superlattice_after_relaxing": {"cell_A": [[7.914, 0.0, 0.0], [0.0, 11.192, 0.0], [0.0, 0.0, 30.822]], "symbols": ["Si", "Si", "Ge", "Si", "Si", "Si", "Si", "Si", "Si", "Si", "Ge", "Si", "Si", "Ge", "Si", "Ge", "Ge", "Si", "Si", "Si", "Ge", "Ge", "Si", "Ge", "Ge", "Ge", "Si", "Ge", "Ge", "Ge", "Si", "Ge", "Si", "Si", "Ge", "Si", "Si", "Si", "Si", "Si", "Si", "Si", "Ge", "Si", "Si", "Ge", "Si", "Ge", "Ge", "Si", "Si", "Si", "Ge", "Ge", "Si", "Ge", "Ge", "Ge", "Si", "Ge", "Ge", "Ge", "Si", "Ge", "Si", "Si", "Si", "Si", "Si", "Ge", "Ge", "Si", "Si", "Si", "Ge", "Si", "Si", "Si", "Si", "Ge", "Si", "Ge", "Si", "Si", "Si", "Si", "Si", "Si", "Si", "Si", "Si", "Si", "Si", "Si", "Si", "Ge", "Si", "Si", "Si", "Si", "Si", "Ge", "Ge", "Si", "Si", "Si", "Ge", "Si", "Si", "Si", "Si", "Ge", "Si", "Ge", "Si", "Si", "Si", "Si", "Si", "Si", "Si", "Si", "Si", "Si", "Si", "Si", "Si", "Ge"], "positions_A": [[0.015, -0.021, 0.992], [7.895, 1.376, 2.905], [1.962, 2.792, 2.912], [1.953, 4.226, 0.979], [7.907, 0.052, 4.866], [0.002, 1.413, 6.805], [1.931, 2.821, 6.798], [1.937, 4.193, 4.873], [7.902, 5.575, 0.966], [7.895, 6.953, 2.897], [1.934, 8.388, 2.888], [1.95, 9.796, 0.949], [0.021, 5.586, 4.824], [0.003, 6.985, 6.793], [1.96, 8.418, 6.818], [1.939, 9.823, 4.872], [3.94, 11.188, 0.963], [3.975, 1.433, 2.885], [5.951, 2.763, 2.871], [5.962, 4.175, 0.966], [3.966, 0.024, 4.82], [3.953, 1.468, 6.795], [5.98, 2.792, 6.818], [5.975, 4.166, 4.842], [3.969, 5.565, 0.937], [3.978, 7.016, 2.901], [5.98, 8.357, 2.926], [5.965, 9.757, 0.978], [3.931, 5.557, 4.853], [3.952, 7.041, 6.797], [5.951, 8.388, 6.794], [5.978, 9.793, 4.854], [0.021, 0.018, 8.725], [7.895, 1.384, 10.66], [1.961, 2.793, 10.673], [1.94, 4.199, 8.717], [7.905, 0.049, 12.613], [-0.002, 1.414, 14.554], [1.94, 2.814, 14.557], [1.94, 4.197, 12.635], [7.907, 5.561, 8.747], [7.896, 6.951, 10.661], [1.931, 8.385, 10.636], [1.939, 9.815, 8.711], [0.018, 5.591, 12.594], [0.002, 7.003, 14.554], [1.968, 8.421, 14.568], [1.942, 9.821, 12.619], [3.932, 11.184, 8.751], [3.975, 1.439, 10.659], [5.951, 2.765, 10.637], [5.974, 4.17, 8.73], [3.968, 0.022, 12.583], [3.956, 1.442, 14.576], [5.971, 2.792, 14.581], [5.972, 4.167, 12.606], [3.965, 5.535, 8.726], [3.977, 7.01, 10.673], [5.983, 8.357, 10.674], [5.974, 9.786, 8.738], [3.934, 5.565, 12.638], [3.955, 7.032, 14.599], [5.946, 8.411, 14.574], [5.975, 9.787, 12.609], [7.913, 11.198, 16.465], [7.913, 1.428, 18.371], [1.953, 2.814, 18.376], [1.967, 4.21, 16.469], [7.906, 0.007, 20.262], [7.883, 1.404, 22.209], [2.006, 2.813, 22.205], [1.979, 4.244, 20.265], [7.911, 5.567, 16.49], [7.885, 6.978, 18.381], [1.981, 8.352, 18.349], [1.969, 9.831, 16.45], [7.906, 5.593, 20.306], [7.914, 6.997, 22.221], [1.974, 8.361, 22.235], [1.98, 9.814, 20.318], [3.957, 11.157, 16.474], [3.957, 1.426, 18.389], [5.96, 2.814, 18.387], [5.947, 4.206, 16.473], [3.967, 0.009, 20.325], [3.988, 1.403, 22.22], [5.911, 2.812, 22.214], [5.934, 4.216, 20.303], [3.96, 5.55, 16.497], [3.986, 6.973, 18.377], [5.934, 8.358, 18.342], [5.944, 9.813, 16.469], [3.965, 5.597, 20.298], [3.957, 6.996, 22.219], [5.94, 8.357, 22.231], [5.935, 9.783, 20.285], [7.908, 11.161, 24.143], [7.913, 1.42, 26.027], [1.953, 2.814, 26.027], [1.978, 4.238, 24.143], [7.908, 0.01, 27.926], [7.887, 1.403, 29.873], [1.998, 2.821, 29.858], [1.976, 4.241, 27.914], [7.907, 5.581, 24.121], [7.885, 6.981, 26.029], [1.984, 8.356, 26.012], [1.979, 9.812, 24.099], [7.909, 5.589, 27.948], [7.915, 6.979, 29.872], [1.969, 8.357, 29.895], [1.978, 9.818, 27.982], [3.965, 11.16, 24.1], [3.957, 1.422, 26.028], [5.96, 2.813, 26.033], [5.936, 4.211, 24.12], [3.966, 0.013, 27.974], [3.985, 1.428, 29.852], [5.92, 2.812, 29.862], [5.938, 4.215, 27.951], [3.964, 5.579, 24.122], [3.988, 6.98, 26.017], [5.932, 8.359, 26.005], [5.937, 9.785, 24.121], [3.962, 5.59, 27.926], [3.956, 7.005, 29.83], [5.944, 8.335, 29.86], [5.938, 9.791, 27.941]]}, "run_times": ["r²SCAN+rVV10 relaxation of a strained layer in VASP, 2 runs (32 atoms): 1,137 to 1,340 s each on 16 vCPUs (AMD EPYC).", "r²SCAN and HSE06 levels of a strained layer in VASP, 2 runs (32 atoms): 958 to 1,908 s each on 16 vCPUs (AMD EPYC).", "r²SCAN levels of a strained layer, without and with spin–orbit coupling, in VASP, 2 runs (32 atoms): 271 to 846 s each on 16 vCPUs (AMD EPYC).", "r²SCAN relaxation of the superlattice in VASP (128 atoms): 3,290 s on 60 vCPUs (AMD EPYC)."]}